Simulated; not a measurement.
{"formula": "Be4Si2O7(OH)2", "space_group": "Cmc2_1", "property": "the volume at which its energy is least, and the bulk modulus", "method": {"name": "AFQMC on the volume, starting from the crystal as relaxed in r²SCAN", "program": "Our DFT code; VASP 6.6.1", "by_quantity": ["bulk modulus: AFQMC, under hydrostatic pressure; in a supercell of 34 atoms, carried to the infinite crystal by the RPA", "volume: AFQMC; in a supercell of 34 atoms, carried to the infinite crystal by the RPA"], "in_general": "Auxiliary-field quantum Monte Carlo (AFQMC), without a constraint, in a supercell of up to 168 electrons, carried to the infinite crystal by Hartree–Fock and the random-phase approximation (RPA). It takes three volumes, without vibrations. For twelve simple crystals its volumes lay 0.9% above the measurements in Goldzak et al. (2022) on average, and r²SCAN's 1.2%. Its bulk moduli missed by 2% (at most 8%), and r²SCAN's by 3%. Our DFT code does the random walk, with harder atomic datasets than a ground state's, at their own cutoff. VASP gives Hartree–Fock and the RPA. Our own scripts choose the supercells, extrapolate in the basis and the k-mesh, and add the parts.", "caveats": ["Our DFT code calculated the energy by auxiliary-field quantum Monte Carlo (AFQMC) at 8.05, 8.89 and 9.83 Å³ per atom, in a supercell of 34 atoms at one k-point, with a basis made from PBEsol's orbitals. VASP carried it to the infinite crystal by the random-phase approximation (RPA) on Hartree–Fock orbitals. The cell's shape changes as it does under a slight pressure in r²SCAN. At each volume, r²SCAN relaxed the atoms.", "The errors are judged from the walk's noise, and from our tests on other crystals against measurements and in larger supercells."]}, "notes": ["Our DFT code calculated the energy by auxiliary-field quantum Monte Carlo (AFQMC) at 8.05, 8.89 and 9.83 Å³ per atom, in a supercell of 34 atoms at one k-point, with a basis made from PBEsol's orbitals. VASP carried it to the infinite crystal by the random-phase approximation (RPA) on Hartree–Fock orbitals. The cell's shape changes as it does under a slight pressure in r²SCAN. At each volume, r²SCAN relaxed the atoms.", "The errors are judged from the walk's noise, and from our tests on other crystals against measurements and in larger supercells. The curve's shape is r²SCAN's: the volume takes only its slope from AFQMC, and the bulk modulus its curvature too."], "structure": {"cell": {"a": 8.703, "b": 15.224, "c": 4.564}, "sites": [["Be", "8b", 0.1723, 0.0528, 0], ["Be", "8b", 0.1737, 0.2797, 0.4949], ["H", "4a", 0, 0.1336, 0.7932], ["H", "4a", 0, 0.1997, 0.2804], ["Si", "8b", 0.1749, 0.3859, 0.9966], ["O", "4a", 0, 0.089, 0.9438], ["O", "4a", 0, 0.2439, 0.433], ["O", "4a", 0, 0.4159, 0.9345], ["O", "8b", 0.2065, 0.2905, 0.8448], ["O", "8b", 0.2085, 0.0429, 0.3499], ["O", "8b", 0.2098, 0.3757, 0.345]], "relaxed_in": "r²SCAN", "starting_structure": "a measured one from the Crystallography Open Database"}, "values": {"volume_by_AFQMC_in_Å³_per_atom": 8.93, "correction_by_AFQMC_to_the_volume_in_%": 0.4, "bulk_modulus_by_AFQMC_in_GPa": 73}, "notes_on_the_results": {"notes": ["Volume by AFQMC: 8.93 ± 0.11 Å³ per atom, with the atoms at rest, which is 0.4% larger than r²SCAN's 8.89. The difference is no more than the error, so it doesn't settle which volume is the larger.", "Bulk modulus by AFQMC: 73 ± 6 GPa, at that volume. On the same path r²SCAN gives 83 GPa, at its own volume.", "From the smallest volume to the largest, AFQMC's energy changes by −2 meV per atom, and r²SCAN's by 2. Of AFQMC's, Hartree–Fock gives −21, the RPA's correlation 25 and the walk −6.", "Found in the same way, and set against r²SCAN's, the volume with Hartree–Fock alone is about 2% larger, and with the RPA on Hartree–Fock orbitals it is about the same."], "on_the_method": {"uncertainty_of_the_calculation": {"bulk modulus": "6.0 GPa", "volume": "0.11 Å³ per atom"}}}, "run_times": {"this_calculation": ["Our DFT code, PBEsol ground state (34 atoms, 12 k-points): 7 s on 4 vCPUs (AMD EPYC).", "Our DFT code, r²SCAN relaxation in a fixed cell, 6 runs (34 atoms, 120 k-points): from 22 s (6 steps) to 46 s (5 steps) on 16 vCPUs, summing to 2.9 min.", "Our DFT code, free-projection AFQMC energy with its PBEsol orbitals, 3 runs (34 atoms, 1 k-point, 144 correlated electrons, 468 orbitals, statistical error of 0.4 meV per atom): 58 to 62 min each on 60 vCPUs (AMD EPYC), summing to 3.0 h."]}}